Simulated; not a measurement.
{"formula": "Ga2Se5", "space_group": "C2/m", "property": "Seebeck coefficient against doping and temperature", "of": {"carriers": "electrons"}, "method": {"name": "Boltzmann equation at a constant relaxation time, on r²SCAN's bands with spin–orbit coupling and without rVV10", "program": "The DFT code and BoltzTraP2 26.3.1"}, "notes": ["BoltzTraP2 interpolated the bands from 624 k-points that symmetry leaves distinct, and misses further points near the edges by about 3 meV.", "Each mass is that of one parabolic band with as many electrons and the same conductivity or Seebeck coefficient.", "The values without an axis are for grains of all orientations side by side. In so low a symmetry the axes are the conductivity's principal ones, which are found anew at each doping and temperature.", "While one sign of carrier conducts, the coefficient depends on how the relaxation time changes with energy, and not on its length. The second set of values has scattering in proportion to the density of states, which in doped crystals missed measurements by more, nearly always falling short, and sometimes had the wrong sign.", "Doping only moves the Fermi level in the static crystal's bands, which is crude at 10²¹ per cm³. Phonon drag and polarons are left out, and whether the crystal can be so doped or so heated isn't calculated.", "The remaining notes are on the crystal's structure and ground state.", "The gap in r²SCAN+rVV10 is typically 20 to 30% too narrow, by our tests."], "caution": "Some of these results are doubtful; see the notes after them.", "structure": {"cell": {"a": 12.459, "b": 3.781, "c": 9.109, "beta": 125.78}, "sites": [["Ga", "4i", 0.3789, 0, 0.6026], ["Se", "2a", 0, 0, 0], ["Se", "4i", 0.1797, 0, 0.6031], ["Se", "4i", 0.4145, 0, 0.115]], "relaxed_in": "r²SCAN+rVV10", "starting_structure": "a calculated one from the Open Quantum Materials Database"}, "values": {"net_doping_per_cm3": [1e+18, 1e+19, 1e+20, 1e+21], "seebeck_coefficient_microvolt_per_K": {"300 K": [-408, -219, -83, -26], "600 K": [-520, -326, -158, -52], "900 K": [-593, -397, -215, -78]}, "seebeck_coefficient_with_scattering_by_density_of_states_microvolt_per_K": {"300 K": [-342, -158, -26, -4], "600 K": [-437, -243, -75, -2], "900 K": [-501, -304, -123, -8]}, "seebeck_coefficient_by_axis_microvolt_per_K": {"best conducting": {"300 K": [-412, -223, -89, -26], "600 K": [-529, -334, -167, -52], "900 K": [-601, -405, -222, -76]}, "second": {"300 K": [-404, -214, -72, -23], "600 K": [-504, -309, -137, -53], "900 K": [-572, -375, -193, -84]}, "third": {"300 K": [-394, -205, -71, -24], "600 K": [-502, -308, -145, -58], "900 K": [-582, -386, -209, -88]}}, "conductivity_over_relaxation_time_1e18_per_ohm_m_s": {"300 K": [0.11, 1.0, 8.7, 50], "600 K": [0.089, 0.87, 7.7, 46], "900 K": [0.072, 0.71, 6.5, 41]}, "conductivity_over_relaxation_time_by_axis_1e18_per_ohm_m_s": {"best conducting": {"300 K": [0.2, 2.0, 17, 110], "600 K": [0.18, 1.7, 16, 100], "900 K": [0.15, 1.5, 14, 92]}, "second": {"300 K": [0.085, 0.83, 6.5, 25], "600 K": [0.066, 0.65, 5.3, 23], "900 K": [0.049, 0.48, 4.2, 22]}, "third": {"300 K": [0.032, 0.31, 2.2, 10], "600 K": [0.024, 0.23, 1.8, 9.8], "900 K": [0.018, 0.18, 1.6, 9.4]}}, "undoped_seebeck_coefficient_microvolt_per_K": {"900 K": -388}, "undoped_seebeck_coefficient_with_scattering_by_density_of_states_microvolt_per_K": {"900 K": -695}, "undoped_seebeck_coefficient_by_axis_microvolt_per_K": {"best conducting": {"900 K": -443}, "second": {"900 K": -370}, "third": {"900 K": -91}}, "undoped_conductivity_over_relaxation_time_1e18_per_ohm_m_s": {"900 K": 0.0017}, "undoped_conductivity_over_relaxation_time_by_axis_1e18_per_ohm_m_s": {"best conducting": {"900 K": 0.0034}, "second": {"900 K": 0.0011}, "third": {"900 K": 0.00057}}, "undoped_carriers_of_each_sign_per_cm3": {"900 K": 1.7e+16}, "fermi_level_above_the_conduction_band_bottom_eV": {"300 K": [-0.06, 0.01, 0.13, 0.38], "600 K": [-0.18, -0.05, 0.1, 0.36], "900 K": [-0.33, -0.15, 0.05, 0.34]}, "conductivity_mass_in_electron_masses": {"300 K": [0.27, 0.27, 0.32, 0.57], "600 K": [0.32, 0.32, 0.37, 0.61], "900 K": [0.39, 0.39, 0.43, 0.68]}, "seebeck_mass_in_electron_masses": {"300 K": [0.51, 0.53, 0.63, 0.86], "600 K": [0.62, 0.63, 0.71, 0.88], "900 K": [0.72, 0.73, 0.78, 0.9]}, "highest_power_factor_over_relaxation_time_1e10_W_per_m_K2_s": {"300 K": 6.7, "600 K": 21, "900 K": 35}, "doping_at_that_power_factor_per_cm3": {"300 K": 4e+20, "600 K": 3e+20, "900 K": 3e+20}, "seebeck_coefficient_at_that_power_factor_microvolt_per_K": {"300 K": -52, "600 K": -110, "900 K": -143}, "with_a_coefficient_of_at_least_100_microvolt_per_K": {"highest_power_factor_over_relaxation_time_1e10_W_per_m_K2_s": {"300 K": 6.2}, "doping_at_that_power_factor_per_cm3": {"300 K": 5e+19}, "seebeck_coefficient_at_that_power_factor_microvolt_per_K": {"300 K": -114}}, "gap_of_these_bands_eV": 1.4}, "ground_state": {"method": "r²SCAN+rVV10", "program": "dft", "energy_above_hull_meV_per_atom": 33, "magnetic_order": "none"}, "notes_on_the_results": {"notes": ["The bands have a gap of 1.40 eV, against a gap of 1.42 eV without spin–orbit coupling.", "Within 0.3 eV of their bottom, the conduction bands have minima at a point near k = (0.48, 0, −0.33) (2 valleys) and at the zone-boundary point k = (1, 0, −0.5) (one valley, 0.23 eV higher). Here k is in the reciprocal axes of the conventional cell. Valleys with a barrier of under 15 meV between them count as one.", "The undoped values hang on the gap, and the coefficient above all on the assumption that electrons and holes have the same relaxation time. At 900 K they hold only for a perfect crystal, since a real one's defects can outnumber so few carriers. At 300 and 600 K the gap is too wide for the sums to give them.", "The highest power factor is sought among the dopings of 10¹⁷ to 10²¹ per cm³ that give the coefficient the carriers' own sign, and leave the Fermi level within 0.5 eV of the gap. At 300 K its coefficient is under 100 μV/K in size, so the carriers' own conduction of heat would leave a poor thermoelectric.", "The remaining notes are on the crystal's structure and ground state.", "An estimate puts this formula's other structure higher. It rests on a stored DFT result in the DFT code's r²SCAN+D4, shifted by a fit to the scale of the DFT code's r²SCAN+rVV10. Only the shift depends on a structure that a learned potential relaxed."], "on_the_method": {"known_error": "In our only tests with gaps over 1 eV in r²SCAN, on three oxides and TiCoSb, whose gaps reach 2.2 eV, it fell short of all 14 measured coefficients, typically by a third."}}, "run_times": {"this_property": ["r²SCAN single point, 2 runs (7 atoms): 4 s (60 k-points) and 11 s (225 k-points) on 4 vCPUs.", "r²SCAN single point with band energies, 3 runs (7 atoms, 60 k-points): from 5 s (bands at 30 k-points) to 13 s (bands at 35 k-points) on 4 vCPUs, summing to 31 s.", "r²SCAN+SOC single point with band energies, 4 runs (7 atoms, 60 k-points): from 17 s (bands at 64 k-points) to 34 s (bands at 260 k-points) on 16 vCPUs (AMD EPYC), summing to 1.8 min.", "BoltzTraP2, band interpolation and Boltzmann transport (7 atoms, 6 bands, 624 irreducible k-points): 20 s on 4 vCPUs (Intel Xeon).", "BoltzTraP2, band interpolation and search for valleys (7 atoms, 6 bands, 624 irreducible k-points): 19 s on 4 vCPUs (Intel Xeon).", "Together these used 34 vCPU-minutes."]}}